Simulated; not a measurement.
{"material": "amorphous SiO₂/largely crystalline HfO₂ with an oxide layer of 75% V and 25% Ti", "family": "dipole layers between amorphous silica and largely crystalline hafnia", "design": {"dopant": "V", "codopant": "Ti", "share": 25}, "added_cations_1e14_per_cm2": {"Ti": 1.81, "V": 5.44}, "method": "Learned potentials made this structure. NEP89 quenched the two films, and PET-MAD relaxed them, and then, with every mass set to 25 u, melted the middle of the stack at 5000 K, held it at 3200 K for 4.5 ps, cooled it to 1400 K in 9 ps and then to 100 K, and relaxed it. r²SCAN at 500 eV (PAW, Γ point, dipole correction) then relaxed it for up to 12 steps, towards 0.12 eV/Å. Atoms tagged 0 stayed where the potentials put them, and those tagged 2 moved as one body. The undoped stacks' and crystalline oxides' values were calculated beforehand in the DFT code, with the same PAW files. A threshold shift is the vacuum step of a blank, which is the same stack with a layer of HfO₂, less this stack's.", "check_against_measurements": "This method missed its check: for six elements, differences between mean shifts were 0.32 V off, where 0.25 was allowed and predicting no change gives 0.44. That supports a large change's direction, and not its size. The other quantities are unchecked. Measured with Ti alone, in other stacks: about +0.25 V for 1 nm of its oxide (Maeng et al., Applied Physics Letters 96, 082905, 2010). No measured shift was compared for V.", "limits": "There is no silicon channel, gate metal or fixed charge, and the layer was put at the interface by hand. The potentials have no explicit long-range electrostatics. PET-MAD's energies favour large dipoles more than r²SCAN's do, so it probably exaggerates differences between layers. The slab's free faces can set its gap. The melt's height is fixed by an assumed volume for each oxide, which the added thickness mostly repeats.", "note": "This is one small glass. Its step scatters from glass to glass by 0.6 to 1.2 V, depending on the layer, so only the mean of many is a prediction. A state's shares are as the DFT code divides it among the atoms, and another division would give other shares.", "zero_of_the_shifts": "The blank only adds HfO₂ to HfO₂, which should shift nothing, yet its vacuum step lies 0.26 ± 0.05 V from that of the stack with no layer, for an unknown cause. So the zero of these shifts is unsure by about that much, and those from the blank were mostly more negative than the measured ones. This layer's mean shift is negative from the blank and positive from the stack with no layer, so the calculation doesn't show which way it moves a threshold.", "threshold_shift_of_all_cells_V": {"mean": -0.222, "standard_error": 0.061, "cells": 125, "mean_from_the_stack_with_no_layer": 0.061}, "r2SCAN": {"vacuum_step_hafnia_less_silica_eV": -1.454, "slab_gap_eV": 2.651, "highest_filled_state_shares": {"Si": 0.0, "O": 0.95, "Hf": 0.05, "Ti": 0.0, "V": 0.01}, "lowest_empty_state_shares": {"Si": 0.02, "O": 0.31, "Hf": 0.0, "Ti": 0.01, "V": 0.67}, "threshold_shift_V": -0.628, "largest_force_left_eV_per_angstrom": 0.614, "dopants": {"Ti": {"effective_coordination_number": 4.3, "oxygen_bond_angstrom": 1.852, "share_of_its_oxygens_on_Si": 0.22, "share_of_its_oxygens_on_Hf": 0.11}, "V": {"effective_coordination_number": 3.82, "oxygen_bond_angstrom": 1.711, "share_of_its_oxygens_on_Si": 0.29, "share_of_its_oxygens_on_Hf": 0.46}}, "Si_O_Si_bridges": 41, "oxygens_on_one_Si": 14, "O_O_bonds": 0}, "structure_from_the_learned_potentials": {"cell_angstrom": [10.5, 10.5, 30.0], "elements": "Si Si Si O O Si O Si O O O O O Si O Si O Si O O O Si O O Si O O O O O Si Si Si O Si Si O Si O O O O Si O Si O O O O O Si Si O O O Si Si O O O Si O O Si O O O O O O O O Hf O O O Hf O O O O O O O O O O O Hf Hf O O O O Hf O Hf Hf Hf Hf Hf O O O O Hf O Hf O Hf Hf O O O O Hf O O Hf O Hf Hf Hf O O Hf Hf O Hf Hf O O O O Hf O O O O O O O O O O O O Ti V O O O V O V O O O O V O Ti O V O O V O O O O", "tags": "100000100111101010100010000011111100110000011010001111111110111101101000122212212212222111111221112121211212122211211122211221112212212111221221111111111111111111111111111", "positions_angstrom": [[4.516, 6.251, 11.999], [4.351, 6.326, 8.934], [2.448, 8.462, 8.085], [2.838, 4.144, 6.245], [7.627, 9.33, 5.387], [5.653, 1.527, 7.834], [5.172, 0.746, 9.168], [7.677, 0.293, 6.082], [6.146, 0.677, 6.515], [1.159, 4.182, 13.013], [7.476, 7.962, 12.662], [3.956, 6.386, 10.491], [4.357, 7.728, 12.671], [7.079, 5.138, 6.187], [8.558, 10.093, 11.786], [1.261, 4.443, 6.495], [0.569, 2.575, 10.051], [0.442, 7.311, 6.436], [3.739, 9.694, 10.946], [1.574, 8.473, 6.702], [0.241, 3.421, 5.694], [9.214, 2.897, 6.01], [6.16, 5.216, 18.522], [8.537, 1.519, 5.351], [8.112, 7.9, 6.017], [5.745, 7.101, 8.776], [7.882, 7.853, 7.638], [10.353, 6.924, 7.887], [8.728, 5.733, 12.248], [0.522, 0.266, 11.152], [10.43, 7.945, 9.257], [9.534, 10.428, 10.559], [7.487, 6.617, 11.759], [10.088, 7.424, 10.72], [7.291, 6.694, 8.627], [4.309, 4.074, 6.924], [5.88, 9.925, 12.256], [7.388, 9.584, 12.764], [3.362, 9.729, 8.433], [4.557, 2.524, 7.236], [8.149, 4.062, 5.626], [8.451, 0.153, 7.499], [8.473, 1.536, 8.368], [9.616, 9.347, 9.346], [3.778, 0.13, 9.648], [7.405, 5.312, 7.779], [1.481, 8.348, 9.351], [3.285, 7.091, 7.999], [7.002, 2.208, 8.438], [9.685, 7.836, 5.583], [4.396, 9.315, 12.351], [6.337, 6.052, 17.145], [7.756, 6.751, 10.148], [4.928, 6.412, 16.479], [7.278, 5.335, 16.051], [9.638, 3.774, 18.159], [1.5, 1.509, 10.83], [8.896, 1.232, 9.87], [2.361, 2.088, 12.113], [4.376, 4.826, 8.358], [10.189, 6.119, 11.642], [6.087, 5.859, 11.984], [9.615, 5.601, 14.589], [0.931, 4.093, 9.687], [0.984, 4.418, 8.115], [2.663, 1.259, 9.751], [2.342, 4.313, 10.524], [9.368, 2.627, 7.608], [5.357, 2.698, 19.082], [7.318, 6.586, 5.453], [1.026, 5.926, 5.857], [5.529, 4.662, 5.998], [2.943, 7.178, 20.726], [3.912, 6.394, 22.826], [6.399, 1.148, 24.586], [3.912, 9.893, 22.828], [6.832, 3.182, 20.376], [6.441, 6.394, 22.629], [1.194, 6.39, 22.65], [7.703, 7.797, 20.443], [6.398, 4.645, 24.583], [3.599, 1.14, 24.646], [5.15, 0.862, 21.04], [8.839, 8.142, 24.649], [1.153, 4.64, 24.606], [6.399, 8.15, 24.579], [9.168, 2.887, 22.834], [4.32, 9.225, 15.87], [6.727, 9.808, 20.522], [0.105, 10.2, 16.227], [5.064, 8.028, 21.102], [0.478, 6.306, 16.447], [3.475, 10.07, 13.478], [6.441, 9.901, 22.625], [2.45, 6.391, 24.229], [5.476, 9.644, 19.073], [4.163, 4.383, 18.858], [9.604, 6.35, 20.359], [10.286, 1.139, 23.129], [0.929, 9.928, 20.399], [7.692, 9.892, 24.214], [2.36, 7.674, 17.56], [1.195, 9.892, 22.648], [3.918, 1.052, 17.685], [9.532, 3.696, 16.539], [2.45, 2.889, 24.229], [6.637, 1.873, 16.577], [10.283, 4.638, 23.132], [0.306, 10.296, 18.537], [7.691, 6.392, 24.216], [2.45, 9.891, 24.23], [9.168, 9.89, 22.832], [3.778, 5.013, 12.753], [4.156, 6.355, 19.49], [6.443, 2.89, 22.626], [9.168, 1.136, 19.047], [9.727, 7.586, 18.597], [7.607, 1.253, 20.438], [7.691, 2.888, 24.215], [3.599, 8.141, 24.645], [5.03, 4.643, 23.11], [1.209, 2.915, 20.553], [6.236, 6.416, 20.399], [1.196, 2.885, 22.647], [3.914, 2.892, 22.83], [8.212, 1.348, 15.212], [3.98, 0.337, 19.561], [5.33, 4.578, 20.972], [5.029, 8.145, 23.108], [5.031, 1.143, 23.109], [8.175, 9.848, 18.994], [1.155, 8.142, 24.606], [8.837, 4.638, 24.647], [2.245, 1.121, 20.331], [10.284, 8.141, 23.131], [10.467, 4.57, 21.074], [10.288, 1.116, 20.915], [2.051, 0.243, 15.834], [1.155, 1.143, 24.606], [8.841, 1.138, 24.648], [2.766, 9.077, 20.118], [9.169, 6.391, 22.837], [3.598, 4.643, 24.644], [2.587, 6.941, 14.87], [2.786, 3.907, 20.165], [10.031, 0.815, 14.758], [7.873, 5.129, 20.542], [0.732, 6.94, 14.605], [3.553, 0.072, 15.135], [1.33, 6.547, 19.767], [0.387, 8.609, 14.976], [0.693, 6.628, 12.789], [8.626, 4.52, 15.285], [8.305, 3.101, 18.824], [8.409, 8.404, 18.012], [7.469, 10.323, 14.194], [10.412, 8.235, 21.058], [8.14, 3.202, 14.314], [8.88, 8.975, 16.547], [2.487, 3.878, 12.219], [6.982, 7.425, 17.721], [3.557, 7.549, 16.197], [10.012, 5.252, 18.592], [4.993, 2.125, 16.84], [10.411, 5.005, 10.495], [0.234, 2.699, 18.722], [1.301, 6.244, 17.901], [9.078, 1.002, 17.032], [4.484, 3.714, 16.864], [4.448, 1.543, 15.184], [2.381, 5.002, 17.742]]}, "structure_after_r2SCAN": {"cell_angstrom": [10.5, 10.5, 30.0], "elements": "Si Si Si O O Si O Si O O O O O Si O Si O Si O O O Si O O Si O O O O O Si Si Si O Si Si O Si O O O O Si O Si O O O O O Si Si O O O Si Si O O O Si O O Si O O O O O O O O Hf O O O Hf O O O O O O O O O O O Hf Hf O O O O Hf O Hf Hf Hf Hf Hf O O O O Hf O Hf O Hf Hf O O O O Hf O O Hf O Hf Hf Hf O O Hf Hf O Hf Hf O O O O Hf O O O O O O O O O O O O Ti V O O O V O V O O O O V O Ti O V O O V O O O O", "tags": "100000100111101010100010000011111100110000011010001111111110111101101000122212212212222111111221112121211212122211211122211221112212212111221221111111111111111111111111111", "positions_angstrom": [[4.661, 6.012, 11.905], [4.351, 6.326, 8.934], [2.448, 8.462, 8.085], [2.838, 4.144, 6.245], [7.627, 9.33, 5.387], [5.653, 1.527, 7.834], [5.268, 0.646, 9.138], [7.677, 0.293, 6.082], [6.146, 0.677, 6.515], [1.607, 4.145, 13.434], [7.559, 7.783, 12.537], [3.946, 6.286, 10.486], [4.523, 7.412, 12.718], [7.079, 5.138, 6.187], [8.491, 10.091, 11.841], [1.261, 4.443, 6.495], [0.827, 2.313, 9.778], [0.442, 7.311, 6.436], [4.154, 9.307, 10.887], [1.574, 8.473, 6.702], [0.241, 3.421, 5.694], [9.214, 2.897, 6.01], [6.528, 4.424, 18.618], [8.537, 1.519, 5.351], [8.112, 7.9, 6.017], [5.745, 7.101, 8.776], [7.882, 7.853, 7.638], [10.353, 6.924, 7.887], [8.774, 5.561, 12.273], [0.486, 0.153, 11.169], [10.454, 7.848, 9.291], [9.478, 10.352, 10.609], [7.597, 6.447, 11.668], [10.361, 7.059, 10.666], [7.291, 6.694, 8.627], [4.309, 4.074, 6.924], [5.946, 9.739, 12.63], [7.497, 9.358, 12.878], [3.362, 9.729, 8.433], [4.557, 2.524, 7.236], [8.149, 4.062, 5.626], [8.451, 0.153, 7.499], [8.473, 1.536, 8.368], [9.498, 9.14, 9.532], [3.979, -0.1, 9.72], [7.405, 5.312, 7.779], [1.452, 8.426, 9.329], [3.285, 7.091, 7.999], [7.002, 2.208, 8.438], [9.685, 7.836, 5.583], [4.531, 9.014, 12.429], [6.706, 5.109, 17.162], [7.917, 6.672, 10.082], [5.325, 5.576, 16.505], [7.535, 4.136, 16.15], [10.131, 2.542, 18.207], [1.547, 1.316, 10.848], [8.939, 1.168, 9.849], [2.153, 2.0, 12.208], [4.376, 4.826, 8.358], [10.259, 5.839, 11.691], [6.213, 5.653, 11.733], [9.818, 4.822, 14.692], [0.969, 3.913, 9.664], [0.984, 4.418, 8.115], [2.918, 0.992, 10.126], [2.314, 4.196, 10.604], [9.368, 2.627, 7.608], [6.055, 1.7, 19.13], [7.318, 6.586, 5.453], [1.026, 5.926, 5.857], [5.529, 4.662, 5.998], [3.125, 5.886, 20.981], [4.52, 5.178, 22.963], [7.007, -0.068, 24.722], [4.52, 8.677, 22.965], [7.438, 1.972, 20.556], [7.05, 5.178, 22.766], [1.802, 5.174, 22.787], [8.331, 6.485, 20.419], [7.006, 3.429, 24.72], [4.208, -0.076, 24.783], [5.687, -0.368, 21.126], [9.447, 6.926, 24.786], [1.762, 3.424, 24.743], [7.007, 6.934, 24.716], [9.776, 1.671, 22.971], [4.472, 8.28, 15.739], [7.265, 8.53, 20.611], [0.692, 9.215, 16.399], [5.849, 6.954, 21.253], [1.086, 4.952, 16.378], [3.505, 9.677, 13.514], [7.049, 8.685, 22.762], [3.059, 5.175, 24.366], [6.036, 8.392, 19.146], [4.698, 3.275, 19.084], [10.092, 5.132, 20.374], [10.894, -0.077, 23.266], [1.472, 8.736, 20.538], [8.3, 8.676, 24.35], [2.807, 6.451, 17.654], [1.804, 8.676, 22.785], [4.558, -0.028, 17.995], [9.87, 2.519, 16.581], [3.058, 1.674, 24.366], [7.231, 0.906, 16.759], [10.891, 3.423, 23.268], [0.847, 9.109, 18.688], [8.3, 5.176, 24.353], [3.059, 8.675, 24.367], [9.776, 8.674, 22.969], [4.082, 4.638, 12.564], [4.547, 5.142, 19.952], [7.051, 1.674, 22.763], [9.694, -0.066, 19.219], [10.321, 6.385, 18.584], [8.155, 0.019, 20.586], [8.299, 1.672, 24.352], [4.207, 6.925, 24.782], [5.638, 3.428, 23.247], [1.727, 1.694, 20.663], [6.75, 5.225, 20.593], [1.804, 1.669, 22.784], [4.522, 1.676, 22.967], [8.869, 0.557, 15.435], [4.495, -1.014, 19.726], [5.906, 3.346, 21.108], [5.637, 6.929, 23.244], [5.639, -0.073, 23.246], [8.73, 8.628, 19.084], [1.763, 6.926, 24.743], [9.446, 3.422, 24.784], [2.777, -0.128, 20.465], [10.892, 6.925, 23.268], [11.014, 3.351, 21.196], [10.834, -0.077, 21.066], [2.503, -0.366, 16.144], [1.763, -0.073, 24.743], [9.449, -0.078, 24.785], [3.258, 7.778, 20.307], [9.777, 5.175, 22.974], [4.206, 3.427, 24.781], [3.058, 5.8, 14.772], [3.344, 2.618, 20.325], [10.557, -0.251, 14.89], [8.396, 3.876, 20.644], [1.193, 5.947, 14.655], [3.867, -0.689, 15.247], [1.751, 5.234, 19.837], [1.314, 7.547, 15.42], [0.691, 6.337, 12.908], [9.004, 3.593, 15.381], [8.852, 1.884, 18.976], [9.032, 7.272, 17.983], [7.838, 9.772, 14.371], [11.048, 6.973, 21.188], [8.661, 2.336, 14.319], [9.528, 7.905, 16.556], [2.625, 3.7, 12.269], [7.621, 6.406, 17.484], [3.849, 6.567, 16.13], [10.475, 4.04, 18.608], [5.624, 1.111, 17.186], [10.382, 4.563, 10.665], [0.773, 1.523, 18.804], [1.78, 5.018, 17.906], [9.644, -0.09, 17.212], [5.025, 2.672, 17.076], [4.992, 0.526, 15.48], [2.894, 3.803, 17.928]]}, "run_times": ["melt and quench of 2 cells with the learned potential PET-MAD, 64 runs (171 atoms): 2,806 to 5,474 s each on 4 vCPUs (AMD EPYC, Intel Xeon).", "r²SCAN relaxation, 127 runs (171 atoms): 115 to 875 s each on 16 vCPUs (AMD EPYC, Intel Xeon).", "HSE06 single point, 4 runs (171 atoms): 516 to 1,240 s each on 16 vCPUs (AMD EPYC, Intel Xeon)."]}